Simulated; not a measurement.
{"formula": "ScNiZn2", "space_group": "F-43m", "property": "optical response and colour of a metal", "method": {"name": "r²SCAN", "program": "dft", "known_error": "In our tests on 21 metals, its reflectance near 633 nm missed the measured one by 4 percentage points in the median, but by 19 to 28 in copper, TiN and AuAl₂, and in an earlier test by 38 in VN."}, "notes": ["The spectrum is that of independent particles, without local fields or spin–orbit coupling. The free electrons' damping isn't calculated, but taken as 0.1 eV. The transitions between bands are smeared by 0.1 eV, and their lifetimes, which would smooth peaks and dips, are left out.", "A reflectance is a flat surface's at normal incidence, and the colour is that of its mirror reflection in daylight. They and ε are means over polarisations. The film is free-standing and has that mean ε, and the sunlight is AM1.5G. The sphere is far smaller than the wavelength, and a value for a range is a mean over photon energy.", "The lowest plasmon is taken as the first energy at which ε₁ rises through zero with an ε₂ under 2, or under 5 if that zero is sharp. The strongest peak of energy loss can lie far higher. Over 8 eV ε₁ often grazes zero, so the plasmon can be many eV wide, and another zero could have counted. Its energy hasn't been tested against measurement."], "caution": "The crystal's structure or ground state is in some doubt; see the notes after the results.", "structure": {"cell": {"a": 6.14}, "sites": [["Sc", "4a", 0, 0, 0], ["Ni", "4c", 0.25, 0.25, 0.25], ["Zn", "4b", 0.5, 0.5, 0.5], ["Zn", "4d", 0.75, 0.75, 0.75]], "relaxed_in": "r²SCAN", "starting_structure": "a calculated one from the Open Quantum Materials Database"}, "values": {"unscreened_plasma_energy_of_free_electrons_eV": 5.16, "lowest_plasmon_eV": 13.88, "interband_onset_eV": null, "reflectance_percent": {"450 nm": 39, "550 nm": 52, "633 nm": 64, "650 nm": 64}, "permittivity_at_633_nm": {"ε1": -9.1, "ε2": 14}, "interband_ε2": {"0.5 eV": 65, "0.75 eV": 36, "1 eV": 41, "1.25 eV": 25, "1.5 eV": 16, "2 eV": 12, "3 eV": 9.6, "5 eV": 9.0}, "plasmonic_quality_−ε1/ε2_at_633_nm": 0.67, "colour_CIELAB": {"L*": 77, "a*": 8, "b*": 15, "C*": 17}, "sunlight_absorbed_by_an_opaque_piece_percent": 38, "daylight_through_a_10_nm_film_percent": 41, "absorption_of_a_small_sphere_in_water_um2_per_um3": {"400 to 700 nm": 23, "700 to 1350 nm": 5.4}, "mean_interband_ε2_from_800_to_2500_nm": 34}, "ground_state": {"method": "r²SCAN", "program": "dft", "energy_above_hull_meV_per_atom": 89, "magnetic_order": "none"}, "notes_on_the_results": {"notes": ["The mean ε₁ first rises through zero at 2.50 eV, but with an ε₂ of 8.3 that is too damped to count as a plasmon. The lowest zero that is sharp, or has little loss, is the plasmon at 13.88 eV.", "Up to 8 eV, the mean ε₂ of the transitions between bands has local peaks of 15 at 3.6 eV and 15 at 4.3 eV. It is already over 1 at 0.3 eV, the lowest energy that is looked at, so no onset is given. A clear window, in which it stays under 1 just above the plasmon, is looked for only where the plasmon lies under 5 eV.", "Between 0.5 and 5 eV, a small sphere of it in water absorbs with its most prominent peak at 3.84 eV, where its cross-section for each volume is 43 μm² per μm³ and ε is −0.99 + 8.9i. By 5 eV that cross-section has risen further, to 60. The sphere's plasmon needs ε₁ near −3.5 and a small ε₂.", "The remaining notes are on the crystal's structure and ground state.", "Another structure of this formula, one from OQMD in space group Cmcm, lies 79 meV per atom below the crystal."]}, "run_times": {"this_property": ["r²SCAN single point with independent-particle optics (4 atoms, 1,024 k-points, 57 bands, k·p interpolation between the k-points): 34 s on 4 vCPUs (Intel Xeon)."]}}